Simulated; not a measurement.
{"formula": "Al3BN4", "space_group": "Cm", "property": "core-level shift in X-ray photoemission", "of": {"line": "N 1s", "reference": "TiN, in space group 225"}, "method": {"name": "r²SCAN without spin–orbit coupling, with a core electron taken out of one atom in a supercell of 72 atoms, and the valence electrons relaxed (ΔSCF). Our own script subtracts the reference crystal's result", "program": "VASP 6.6.1, with our DFT code and pydefect 0.10.1 for a charged supercell's images", "known_error": "In our tests on 31 lines of mostly covalent crystals with a gap and no oxygen or halogen, it missed the measured shifts by 0.3 eV on average, usually too high, and by about 0.9 in diamond, AlN and ZnS, while in ionic oxides most shifts were about 1 eV too high."}, "notes": ["The hole leaves the supercell charged. The screening part includes a correction of +0.53 eV for its periodic images, with the electrons' permittivity of 4.4 to 4.5 that our DFT code gives in r²SCAN.", "Counted from the valence band's top, as the known error's measurements of such crystals are too, a shift tells as much of that top as of the atom's charge. Counted from the Fermi level, as most spectra are, the line would lie higher by up to that top's real distance from the conduction band. The top is r²SCAN's, whose error differs between kinds of state, so a small shift between two crystals with unlike tops may be the functional's.", "The sites of N are numbered as the structure lists them, and a value without a site is the mean over its atoms.", "A positive shift is a higher binding energy than the reference's. The initial-state part is from the level's depth in the ground state, and the screening part is positive where the hole is screened less well than in the reference. Satellites, vibrations and surfaces are left out.", "The level's depth is from the crystal's own cell, and the screening part from two runs of the supercell with the same settings, with the hole and without. There the hole's atom is a species of its own, and the others may have softer PAW files.", "The reference was calculated at its measured structure.", "The remaining notes are on the crystal's structure and ground state.", "The gap in r²SCAN is typically 20 to 30% too narrow, by our tests."], "structure": {"cell": {"a": 10.835, "b": 2.993, "c": 5.17, "beta": 117.64}, "sites": [["Al", "2a", 0, 0, 0], ["Al", "2a", 0.2391, 0, 0.5791], ["Al", "2a", 0.4838, 0, 0.4781], ["B", "2a", 0.7332, 0, 0.0493], ["N", "2a", 0.0495, 0, 0.3857], ["N", "2a", 0.2869, 0, 0.2625], ["N", "2a", 0.5668, 0, 0.8904], ["N", "2a", 0.7998, 0, 0.8281]], "relaxed_in": "r²SCAN", "starting_structure": "an ordered model of a disordered alloy, made by putting other elements into a structure from the Materials Project or the Crystallography Open Database and relaxing it with the learned potential PET-OMat"}, "values": {"binding_energy_from_the_valence_band_top_eV": 395.23, "binding_energy_shift_eV": -1.94, "initial_state_part_eV": -3.56, "screening_part_eV": 1.62, "binding_energy_from_the_valence_band_top_by_site_eV": {"N1": 394.75, "N2": 395.47, "N3": 395.31, "N4": 395.4}, "binding_energy_shift_by_site_eV": {"N1": -2.42, "N2": -1.7, "N3": -1.86, "N4": -1.77}, "initial_state_part_by_site_eV": {"N1": -4.28, "N2": -3.0, "N3": -3.56, "N4": -3.4}, "screening_part_by_site_eV": {"N1": 1.86, "N2": 1.31, "N3": 1.7, "N4": 1.63}, "counted_from": "the valence band's top", "reference_counted_from": "the Fermi level"}, "ground_state": {"method": "r²SCAN", "program": "our DFT code", "energy_above_hull_meV_per_atom": 259, "magnetic_order": "none"}, "run_times": {"this_property": ["Our DFT code, r²SCAN DFPT permittivity and Born charges with their ground state (8 atoms, 135 k-points, 135-point k-mesh for the density and further k-points of its own for the field's response): 6 s on 16 vCPUs (AMD EPYC).", "pydefect, image-charge correction: 1 s on 4 vCPUs (AMD EPYC).", "Its runs, timed or not, include those on its reference."]}}